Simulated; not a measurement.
{"formula": "BaCaZr8(PO4)12", "space_group": "P-1", "property": "electric field gradients and quadrupole couplings", "method": {"name": "r²SCAN", "program": "dft", "known_error": "In our tests on 74 crystals, 83 quadrupole couplings of various elements lay typically 10% from the measured ones, and within 25% four times in five, though small ones can be far off."}, "notes": ["The gradients are for atoms at rest. Vzz is the tensor's principal value of largest size. A coupling is the size of eQVzz/h, for the isotope's tabulated quadrupole moment Q (Stone, IAEA, INDC(NDS)-0833, 2021). A site's number counts its element's sites in the structure's order.", "The remaining notes are on the crystal's structure and ground state.", "The gap in r²SCAN is typically 20 to 30% too narrow, by our tests."], "caution": "Some of these results are doubtful; see the notes after them.", "structure": {"cell": {"a": 8.738, "b": 9.309, "c": 12.754, "alpha": 94.99, "beta": 90, "gamma": 90.07}, "sites": [["Ba", "1a", 0, 0, 0], ["Ca", "1h", 0.5, 0.5, 0.5], ["Zr", "2i", -0.0012, 0.2839, 0.3542], ["Zr", "2i", 0.0038, 0.3029, 0.8442], ["Zr", "2i", 0.4954, 0.7953, 0.3559], ["Zr", "2i", 0.5014, 0.7929, 0.8571], ["P", "2i", 0.1354, 0.3455, 0.1073], ["P", "2i", 0.1496, 0.6311, 0.3953], ["P", "2i", 0.2187, 0.0033, 0.7519], ["P", "2i", 0.2919, 0.5045, 0.7391], ["P", "2i", 0.3506, 0.8579, 0.1082], ["P", "2i", 0.3613, 0.1454, 0.3931], ["O", "2i", 0.0422, 0.2685, 0.1876], ["O", "2i", 0.0509, 0.6874, 0.4884], ["O", "2i", 0.0948, 0.2767, -0.0036], ["O", "2i", 0.0944, 0.5055, 0.1126], ["O", "2i", 0.0936, 0.0933, 0.812], ["O", "2i", 0.1003, 0.7069, 0.2989], ["O", "2i", 0.138, 0.4676, 0.3726], ["O", "2i", 0.1436, 0.8895, 0.6755], ["O", "2i", 0.1824, 0.8106, 0.0932], ["O", "2i", 0.1872, 0.5798, 0.6656], ["O", "2i", 0.19, 0.1623, 0.3757], ["O", "2i", 0.2008, 0.3954, 0.7975], ["O", "2i", 0.3066, 0.3291, 0.1262], ["O", "2i", 0.3151, 0.9339, 0.8342], ["O", "2i", 0.314, 0.1034, 0.6882], ["O", "2i", 0.3201, 0.6656, 0.42], ["O", "2i", 0.354, 0.023, 0.1167], ["O", "2i", 0.3687, 0.6137, 0.8184], ["O", "2i", 0.4151, 0.423, 0.6698], ["O", "2i", 0.3949, 0.9859, 0.4064], ["O", "2i", 0.4118, 0.7977, 0.2083], ["O", "2i", 0.4111, 0.24, 0.4932], ["O", "2i", 0.445, 0.7982, 0.0136], ["O", "2i", 0.4537, 0.1982, 0.3025]], "relaxed_in": "r²SCAN", "starting_structure": "a calculated one from the Materials Project"}, "values": {"sites": {"Ba": {"Vzz_1e21_V_per_m2": -21.8, "asymmetry": 0.09, "isotope": "137Ba", "quadrupole_coupling_size_MHz": 124, "highest_NQR_line_MHz": 62.2}, "Ca": {"Vzz_1e21_V_per_m2": -4.7, "asymmetry": 0.19, "isotope": "43Ca", "quadrupole_coupling_size_MHz": 4.64, "highest_NQR_line_MHz": 0.99}, "Zr1": {"Vzz_1e21_V_per_m2": 4.4, "asymmetry": 0.26, "isotope": "91Zr", "quadrupole_coupling_size_MHz": 18.7, "highest_NQR_line_MHz": 5.54}, "Zr2": {"Vzz_1e21_V_per_m2": -2.69, "asymmetry": 0.23, "isotope": "91Zr", "quadrupole_coupling_size_MHz": 11.4, "highest_NQR_line_MHz": 3.4}, "Zr3": {"Vzz_1e21_V_per_m2": -6.08, "asymmetry": 0.27, "isotope": "91Zr", "quadrupole_coupling_size_MHz": 25.9, "highest_NQR_line_MHz": 7.65}, "Zr4": {"Vzz_1e21_V_per_m2": -2.15, "asymmetry": 0.68, "isotope": "91Zr", "quadrupole_coupling_size_MHz": 9.13, "highest_NQR_line_MHz": 2.55}, "P1": {"Vzz_1e21_V_per_m2": 0.92, "asymmetry": 0.41}, "P2": {"Vzz_1e21_V_per_m2": -0.87, "asymmetry": 0.88}, "P3": {"Vzz_1e21_V_per_m2": 0.85, "asymmetry": 0.67}, "P4": {"Vzz_1e21_V_per_m2": 0.84, "asymmetry": 0.79}, "P5": {"Vzz_1e21_V_per_m2": 0.92, "asymmetry": 0.28}, "P6": {"Vzz_1e21_V_per_m2": -0.84, "asymmetry": 0.76}, "O1": {"Vzz_1e21_V_per_m2": 8.81, "asymmetry": 0.28, "Vzz_axis": "towards a neighbouring P", "isotope": "17O", "quadrupole_coupling_size_MHz": 5.45, "highest_NQR_line_MHz": 1.61}, "O2": {"Vzz_1e21_V_per_m2": 9.25, "asymmetry": 0.01, "Vzz_axis": "towards a neighbouring P", "isotope": "17O", "quadrupole_coupling_size_MHz": 5.73, "highest_NQR_line_MHz": 1.72}, "O3": {"Vzz_1e21_V_per_m2": 9.24, "asymmetry": 0.18, "Vzz_axis": "towards a neighbouring P", "isotope": "17O", "quadrupole_coupling_size_MHz": 5.72, "highest_NQR_line_MHz": 1.7}, "O4": {"Vzz_1e21_V_per_m2": 8.94, "asymmetry": 0.05, "Vzz_axis": "towards a neighbouring P", "isotope": "17O", "quadrupole_coupling_size_MHz": 5.53, "highest_NQR_line_MHz": 1.66}, "O5": {"Vzz_1e21_V_per_m2": 9.08, "asymmetry": 0.2, "Vzz_axis": "towards a neighbouring P", "isotope": "17O", "quadrupole_coupling_size_MHz": 5.62, "highest_NQR_line_MHz": 1.67}, "O6": {"Vzz_1e21_V_per_m2": 9.07, "asymmetry": 0.14, "Vzz_axis": "towards a neighbouring P", "isotope": "17O", "quadrupole_coupling_size_MHz": 5.61, "highest_NQR_line_MHz": 1.68}, "O7": {"Vzz_1e21_V_per_m2": 9.04, "asymmetry": 0.11, "Vzz_axis": "towards a neighbouring P", "isotope": "17O", "quadrupole_coupling_size_MHz": 5.6, "highest_NQR_line_MHz": 1.68}, "O8": {"Vzz_1e21_V_per_m2": 9.03, "asymmetry": 0.06, "Vzz_axis": "towards a neighbouring P", "isotope": "17O", "quadrupole_coupling_size_MHz": 5.59, "highest_NQR_line_MHz": 1.67}, "O9": {"Vzz_1e21_V_per_m2": 9.21, "asymmetry": 0.16, "Vzz_axis": "towards a neighbouring P", "isotope": "17O", "quadrupole_coupling_size_MHz": 5.7, "highest_NQR_line_MHz": 1.7}, "O10": {"Vzz_1e21_V_per_m2": 8.91, "asymmetry": 0.19, "Vzz_axis": "towards a neighbouring P", "isotope": "17O", "quadrupole_coupling_size_MHz": 5.52, "highest_NQR_line_MHz": 1.64}, "O11": {"Vzz_1e21_V_per_m2": 9.08, "asymmetry": 0.01, "Vzz_axis": "towards a neighbouring P", "isotope": "17O", "quadrupole_coupling_size_MHz": 5.62, "highest_NQR_line_MHz": 1.69}, "O12": {"Vzz_1e21_V_per_m2": 9.1, "asymmetry": 0.04, "Vzz_axis": "towards a neighbouring P", "isotope": "17O", "quadrupole_coupling_size_MHz": 5.64, "highest_NQR_line_MHz": 1.69}, "O13": {"Vzz_1e21_V_per_m2": 9.14, "asymmetry": 0.06, "Vzz_axis": "towards a neighbouring P", "isotope": "17O", "quadrupole_coupling_size_MHz": 5.66, "highest_NQR_line_MHz": 1.7}, "O14": {"Vzz_1e21_V_per_m2": 9.1, "asymmetry": 0.15, "Vzz_axis": "towards a neighbouring P", "isotope": "17O", "quadrupole_coupling_size_MHz": 5.64, "highest_NQR_line_MHz": 1.68}, "O15": {"Vzz_1e21_V_per_m2": 9.24, "asymmetry": 0.09, "Vzz_axis": "towards a neighbouring P", "isotope": "17O", "quadrupole_coupling_size_MHz": 5.72, "highest_NQR_line_MHz": 1.71}, "O16": {"Vzz_1e21_V_per_m2": 8.86, "asymmetry": 0.39, "Vzz_axis": "towards a neighbouring P", "isotope": "17O", "quadrupole_coupling_size_MHz": 5.49, "highest_NQR_line_MHz": 1.6}, "O17": {"Vzz_1e21_V_per_m2": 8.99, "asymmetry": 0.24, "Vzz_axis": "towards a neighbouring P", "isotope": "17O", "quadrupole_coupling_size_MHz": 5.57, "highest_NQR_line_MHz": 1.65}, "O18": {"Vzz_1e21_V_per_m2": 9.19, "asymmetry": 0.03, "Vzz_axis": "towards a neighbouring P", "isotope": "17O", "quadrupole_coupling_size_MHz": 5.69, "highest_NQR_line_MHz": 1.71}, "O19": {"Vzz_1e21_V_per_m2": 8.94, "asymmetry": 0.37, "Vzz_axis": "towards a neighbouring P", "isotope": "17O", "quadrupole_coupling_size_MHz": 5.53, "highest_NQR_line_MHz": 1.62}, "O20": {"Vzz_1e21_V_per_m2": 9.38, "asymmetry": 0.08, "Vzz_axis": "towards a neighbouring P", "isotope": "17O", "quadrupole_coupling_size_MHz": 5.81, "highest_NQR_line_MHz": 1.74}, "O21": {"Vzz_1e21_V_per_m2": 9.2, "asymmetry": 0.03, "Vzz_axis": "towards a neighbouring P", "isotope": "17O", "quadrupole_coupling_size_MHz": 5.69, "highest_NQR_line_MHz": 1.71}, "O22": {"Vzz_1e21_V_per_m2": 8.92, "asymmetry": 0.37, "Vzz_axis": "towards a neighbouring P", "isotope": "17O", "quadrupole_coupling_size_MHz": 5.52, "highest_NQR_line_MHz": 1.61}, "O23": {"Vzz_1e21_V_per_m2": 9.0, "asymmetry": 0.07, "Vzz_axis": "towards a neighbouring P", "isotope": "17O", "quadrupole_coupling_size_MHz": 5.57, "highest_NQR_line_MHz": 1.67}, "O24": {"Vzz_1e21_V_per_m2": 9.12, "asymmetry": 0.09, "Vzz_axis": "towards a neighbouring P", "isotope": "17O", "quadrupole_coupling_size_MHz": 5.64, "highest_NQR_line_MHz": 1.69}}}, "ground_state": {"method": "r²SCAN", "program": "dft", "energy_above_hull_meV_per_atom": 2, "magnetic_order": "none"}, "notes_on_the_results": {"notes": ["By Löwdin's projections, O15's p orbital along the axis of Vzz holds 1.54 electrons, and the two across it 1.77 each on average; O2's p orbital along the axis of Vzz holds 1.55 electrons, and the two across it 1.77 each on average; O20's p orbital along the axis of Vzz holds 1.54 electrons, and the two across it 1.77 each on average. These counts move charge from anions to cations, so they compare only between sites with like neighbours, and to about 0.03 electron. In our tests such counts followed large changes of a gradient, but not always those of about 10%.", "Where the asymmetry is near 1, Vzz's sign and axis say little."]}, "run_times": {"this_property": ["r²SCAN single point with electric field gradients (70 atoms, 36 k-points): 34 s on 16 vCPUs (AMD EPYC).", "r²SCAN single point (70 atoms, 36 k-points): 89 s on 16 vCPUs (Intel Xeon).", "Together these used 33 vCPU-minutes."]}}